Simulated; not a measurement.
{"property": "capture of carriers at a defect's level", "host": "α-Al₂O₃", "formula": "Al2O3", "space_group": "R-3c", "defect": "C on a site of Al next to Ga on a site of Al", "symbol": "C_Al–Ga_Al", "level": "(-1/-2)", "method": "Every value is calculated by DFT, and not measured, in our plane-wave PAW DFT code. Each is under its method's name: the screened hybrid HSE06; DD-r²SCAN, which is r²SCAN with a share of 1/ε∞ = 0.322 of unscreened exact exchange; the middle-range hybrid HISS; or plain r²SCAN, whose gap is too narrow. The cell has 190 sites, on r²SCAN's lattice, with one mean-value k-point and smooth cutoffs centred on 510 eV (HSE06 and HISS) and 540 eV (DD-r²SCAN and r²SCAN). Each charge's start came from a search of many sites, shapes and spins in r²SCAN and HSE06, on an earlier build. HSE06 relaxed those starts. To find two states that a downhill path joins, one charge's structure is then given the other charge and relaxed. Each method relaxed both states at those spins, and followed each along the line through the minima, with closed shells kept unpolarised. Lower electronic states were searched for at both minima's structures, and not at the other points. The points take a looser SCF tolerance than the default, which moved a test's energy by under 0.2 meV. Where the carrier leaves its orbital on the defect, the difference of the two curves is extended as a straight line. Levels have Kumagai and Oba's correction (Phys. Rev. B 89, 195205), and count from that method's own band edges. The ions beyond the cell are added, as a second vibration that a point charge displaces, to the relaxation energies, Huang–Rhys factors, light, barriers and cross-sections. Cross-sections follow Alkauskas, Yan and Van de Walle (Phys. Rev. B 90, 075202), on each method's anharmonic curves. All take HSE06's electron–phonon coupling with the bands within 26 meV of the edge, uncorrected for the cell's charge, and a point charge's Sommerfeld factor at HSE06's harmonic mean mass. That analysis is by our own code. There is no spin–orbit coupling, dispersion term, vibrational entropy or narrowing of the gap by vibrations.", "lab_check": {"result": "This kind missed most of the marks that were set before it was compared with measurements. Only its levels passed. The figures are HSE06's, mostly for Si, Ge and GaN, and no gate oxide or silicon nitride was checked.", "levels": "Passed in HSE06 and DD-r²SCAN, and missed in the other two. 55 of 57 were found, and missed by 0.13 eV on average (10% of the gap), and by up to 0.67. DD-r²SCAN's missed by 0.13, HISS's by 0.18 and r²SCAN's by 0.28. Differences within a host missed by 0.14 eV, which is 90% of their mean size, though those over 0.2 eV had the right sign in 93% of pairs. The only three in oxides (Ga₂O₃ and ZnO) were all about 0.4 eV too shallow (34 to 71% of their depth). HSE06's gaps of GaN and AlN are 8% too narrow, and the other hybrids' 5 to 16% too wide. Oxides' gaps may be further off.", "relaxation_energies": "Missed. 20 were too large by 0.17 eV on average (53% of the measured mean), as an offset and not a factor, and the other hybrids' were larger still. In GaN about 0.07 eV of that comes from how the measured ones are defined. Changes within a host were good to 28%, and those over 0.1 eV had the right sign in 96% of pairs. Ten phonon energies were 37% too low, largely as they leave out the ions beyond the cell.", "light": "Missed. All 16 energies were too low, by 0.45 eV on average (17%; DD-r²SCAN's missed by 12% and HISS's by 11%) and by up to 1.3 in ZnO, though changes over 0.2 eV within a host all had the right sign. Ten widths in GaN were within 11% on average, but their order was unreliable.", "cross_sections": "Missed badly. 30 of 44 got a value. The 16 that release under three times their relaxation energy were off by a median factor of 10, and by up to 10⁵. The other 14 were off by a median factor of about 6,000, and by up to 10¹⁰ or more, nearly all too low, as were all 7 at attractive centres.", "barriers": "Missed. The cross-sections' own had a value for only 11, which missed by 0.02 eV on average, or as much as their size. Of the 16 classical barriers on the curves, 8 were under 0.1 eV, and the rest were 0.12 to 2.3 eV. So a high barrier or a small cross-section here doesn't show that the real capture is slow."}, "known_error": "A random sample, of 69 levels of 25 defects, was repeated in HSE06 in a cell about twice as large, at one k-point. In gaps over 2 eV the levels moved by 0.3% of the gap on average, the relaxation energies by 1.5% of their mean and the barriers by 5% of theirs. In narrower gaps those were 1.3%, 7% and 27%, the last mostly in a few cases. Cross-sections typically moved under twofold, but at worst by over 10⁵ (in Ge). By the later, fuller set of those repeats, about one in nine distances between the minima, and one in seven Huang–Rhys factors, moved by 10% or more. Searching 26 crossings in all coordinates changed their barriers by about 20% of their mean, and lowered 5 by over 0.1 eV. In a small cell, VASP's HSE06 repeated 172 sums of the two relaxation energies to 0.3% of their mean in the wider gaps, and to 0.5% in the narrower. In one more it ended in another electronic state, and was 55% higher. A barrier that rests on an extended curve is rough. Searching 61 defects again, with three times the random moves, found a lower state at 7 of their 183 stable charges (4%).", "definitions": "Q is the mass-weighted distance along the straight line from the higher charge's minimum (x = 0) to the lower's (x = 1). A charge's relaxation energy is its energy at the other's structure above its own minimum. Its phonon energy is from the cell's curvature along Q about that minimum, and its Huang–Rhys factor counts the phonons in its relaxation. A barrier on the curves is the least classical energy at which the two states meet, with the carrier at its band's edge. Tunnelling or a crossing off the line can make a real activation energy far lower, and a repulsive centre's field adds to it. Marcus's is (released − λ)²/4λ, for the mean relaxation energy λ, where the two are within twofold. A capture is inverted if it releases more than the final charge's relaxation energy. Light's energies are vertical ones, between the level and that band's edge. They're given where they lie in the gap and both charges keep the carrier on the defect, and don't show that it glows. A width is at half height, for a Gaussian. It takes one vibration along the line for all those in the cell, and so is narrower than they would give wherever soft and stiff ones both take part. A cross-section is for direct capture by many phonons alone, into one final structure, and is the coefficient over √(3kT/m), with the density-of-states mass. It leaves out capture through excited or hydrogen-like states, other vibrations, Auger capture and light, so a real one can be far larger. The carrier is taken to be in its band, though many oxides trap holes by themselves. A host's atom between the sites, with an empty site beside it, has sometimes just swung aside by about 1 Å, with its bonds whole. A small v is a vacancy.", "notes_with_values_in_HSE06_unless_they_name_another_method": ["Some of these results are doubtful; see the notes after them."], "band_gap_eV": {"HSE06": 8.11, "DD-r²SCAN": 10.15, "HISS": 9.45, "r²SCAN": 7.15}, "level_above_valence_band_eV": {"HSE06": 7.78, "DD-r²SCAN": 8.91, "HISS": 8.5, "r²SCAN": 6.95}, "distance_between_the_minima_u½Å": {"HSE06": 2.18, "DD-r²SCAN": 2.41, "HISS": 2.25, "r²SCAN": 2.2}, "longest_move_of_an_atom_Å": {"HSE06": 0.18, "DD-r²SCAN": 0.19, "HISS": 0.18, "r²SCAN": 0.18}, "part_of_each_relaxation_energy_from_ions_beyond_the_cell_eV": 0.39, "states": [{"charge": -1, "net_spin_μB": 0, "structure_in_HSE06": "One C lies between the sites, with 3 O at 1.46 Å and 1 Ga at 2.07 Å. One Ga lies 0.36 Å from a 6-fold site of Al, with 6 O at 1.93 to 2.25 Å and 1 C at 2.07 Å. A 6-fold site of Al is empty, 1.42 Å from the C and 3.49 Å from the Ga. Those two atoms are 2.07 Å apart.", "relaxation_energy_eV": {"HSE06": 1.67, "DD-r²SCAN": 1.82, "HISS": 1.8, "r²SCAN": 1.64}, "phonon_energy_meV": {"HSE06": 50, "DD-r²SCAN": 48, "HISS": 51, "r²SCAN": 49}, "Huang_Rhys_factor": {"HSE06": 29.0, "DD-r²SCAN": 33.0, "HISS": 31.0, "r²SCAN": 29.0}}, {"charge": -2, "net_spin_μB": 1, "structure_in_HSE06": "One C lies between the sites, with 3 O at 1.47 Å and 1 Ga at 2.01 Å. One Ga lies 0.50 Å from a 6-fold site of Al, with 6 O at 2.00 to 2.53 Å and 1 C at 2.01 Å. A 6-fold site of Al is empty, 1.34 Å from the C and 3.35 Å from the Ga. Those two atoms are 2.01 Å apart.", "relaxation_is_a_rough_one_from_an_extended_curve_in": "HSE06, DD-r²SCAN, HISS and r²SCAN", "relaxation_energy_eV": {"HSE06": 1.64, "DD-r²SCAN": 1.91, "HISS": 1.88, "r²SCAN": 1.56}, "phonon_energy_meV": {"HSE06": 48, "DD-r²SCAN": 47, "HISS": 49, "r²SCAN": 47}, "Huang_Rhys_factor": {"HSE06": 30.0, "DD-r²SCAN": 36.0, "HISS": 34.0, "r²SCAN": 29.0}}], "electron_capture": {"reaction": "C_Al–Ga_Al(-1) + e⁻ → C_Al–Ga_Al(-2)", "centre": "repulsive", "energy_released_eV": {"HSE06": 0.34, "DD-r²SCAN": 1.24, "HISS": 0.95, "r²SCAN": 0.2}, "barrier_rests_on_an_extended_curve_in": "HSE06, DD-r²SCAN and r²SCAN", "barrier_on_the_curves_eV": {"DD-r²SCAN": 0.06}, "Marcus's_barrier_eV": {"HSE06": 0.26, "DD-r²SCAN": 0.05, "HISS": 0.11, "r²SCAN": 0.31}, "absorbed_light_that_frees_the_carrier_eV": {"HSE06": 2.0, "DD-r²SCAN": 3.06, "HISS": 2.74, "r²SCAN": 1.84}, "direct_multiphonon_cross_section_at_300_K_cm²": {"HSE06": 1.1e-19, "DD-r²SCAN": 2.3e-16, "HISS": 2.9e-17, "r²SCAN": 2.1e-20}, "its_range_among_the_hybrids_in_decades": 3.3, "in_HSE06": {"coupling_eV_per_u½Å": 0.17, "coupling_taken_at": "C_Al–Ga_Al(-2)", "Sommerfeld_factor_at_300_K": 0.011, "coefficient_at_300_K_cm³_per_s": 2.1e-12, "cross_section_cm²": {"150 K": 1.1e-21, "450 K": 1.7e-18}, "its_activation_energy_near_300_K_eV": 0.18}}, "hole_capture": {"reaction": "C_Al–Ga_Al(-2) + h⁺ → C_Al–Ga_Al(-1)", "centre": "attractive", "energy_released_eV": {"HSE06": 7.78, "DD-r²SCAN": 8.91, "HISS": 8.5, "r²SCAN": 6.95}, "barrier_on_the_curves_eV": {"HSE06": "over 2.5", "DD-r²SCAN": "over 2.5", "HISS": "over 2.5", "r²SCAN": "over 2.5"}, "Marcus's_barrier_eV": {"HSE06": "over 2.5", "DD-r²SCAN": "over 2.5", "HISS": "over 2.5", "r²SCAN": "over 2.5"}, "emitted_light_eV": {"HSE06": 6.11, "DD-r²SCAN": 7.09, "HISS": 6.7, "r²SCAN": 5.31}, "its_width_at_0_K_eV": {"HSE06": 0.73, "DD-r²SCAN": 0.74, "HISS": 0.75, "r²SCAN": 0.72}, "doubts_on_the_cross_section": "In HSE06 the capture releases over three times its relaxation energy, where one vibration gives far too little, and other routes usually take over. An attractive centre often captures much faster through its hydrogen-like states.", "direct_multiphonon_cross_section_at_300_K_cm²": {"HSE06": "under 1e-24", "DD-r²SCAN": "under 1e-24", "HISS": "under 1e-24", "r²SCAN": "under 1e-24"}, "in_HSE06": {"coupling_eV_per_u½Å": 0.02, "coupling_taken_at": "C_Al–Ga_Al(-2)", "Sommerfeld_factor_at_300_K": 31.0}}, "agreement_between_methods": {"the_level_lies": {"in the gap's upper half": "HSE06, DD-r²SCAN, HISS and r²SCAN"}, "the_lower_barrier_on_the_curves_is": {"the electron's": "HSE06, DD-r²SCAN, HISS and r²SCAN"}, "the_electron's_capture_is": {"not inverted": "HSE06, DD-r²SCAN, HISS and r²SCAN"}, "the_hole's_capture_is": {"inverted": "HSE06, DD-r²SCAN, HISS and r²SCAN"}, "range_of_λ_among_the_hybrids_as_percent_of_its_mean": 12}, "atoms_in_HSE06": {"orbital_that_takes_the_carrier": "By Löwdin's projections at x = 0.5 and one k-point, which can make like atoms differ, it has 51% on Ga1 (mostly s), and 4% on the half of the atoms that is furthest from the defect.", "bonds_and_near_distances_that_change_most_Å_from_-1_to_-2": ["O12–Ga1 2.253 → 2.535", "O10–Ga1 2.253 → 2.534", "O11–Ga1 2.253 → 2.534", "O5–Ga1 1.931 → 1.999", "O4–Ga1 1.931 → 1.999", "O6–Ga1 1.931 → 1.999"], "columns": "atom | place at x = 0, in Å from the defect's middle | move to x = 1, in Å | moments at x = 0 and 1, in μB | Bader charges likewise", "nearest_atoms": ["C1 | 0.00 0.00 -0.22 | 0.00 0.00 -0.08 | 0.00 0.04 | 1.01 1.00", "Ga1 | 0.00 0.00 1.85 | 0.00 0.00 -0.14 | 0.00 0.44 | 1.94 1.33", "O1 | 0.64 1.24 -0.66 | 0.01 0.01 -0.06 | 0.00 0.00 | -1.43 -1.42", "O2 | 0.76 -1.17 -0.66 | 0.01 -0.01 -0.06 | 0.00 0.00 | -1.43 -1.42", "O3 | -1.39 -0.07 -0.66 | -0.01 0.00 -0.06 | 0.00 0.00 | -1.43 -1.42", "O4 | -0.86 -1.68 1.45 | -0.03 -0.08 -0.06 | 0.00 0.06 | -1.63 -1.67", "O5 | -1.03 1.58 1.45 | -0.05 0.07 -0.06 | 0.00 0.06 | -1.63 -1.67", "O6 | 1.89 0.10 1.45 | 0.08 0.01 -0.06 | 0.00 0.06 | -1.63 -1.67", "O7 | -0.78 1.33 -3.09 | 0.00 0.00 -0.01 | 0.00 0.00 | -1.71 -1.71", "O8 | -0.76 -1.34 -3.09 | 0.00 0.00 -0.01 | 0.00 0.00 | -1.71 -1.71", "O9 | 1.54 0.01 -3.09 | 0.00 0.00 -0.01 | 0.00 0.00 | -1.71 -1.71", "O10 | -1.49 0.00 3.54 | -0.09 0.03 0.15 | 0.00 0.06 | -1.67 -1.71", "O11 | 0.74 -1.29 3.54 | 0.02 -0.10 0.15 | 0.00 0.06 | -1.67 -1.71", "O12 | 0.75 1.29 3.54 | 0.07 0.06 0.15 | 0.00 0.06 | -1.67 -1.71"]}, "curves_in_HSE06": {"columns": "x | Q in u½Å | the cell's energy in eV above its own minimum, of C_Al–Ga_Al(-1) | of C_Al–Ga_Al(-2). Brackets mark a point that the curve leaves out, as one charge's electrons are changing their state there or before it, and a dash one that wasn't obtained.", "points": ["-1.22 | -2.65 | 2.632 | (3.637)", "-0.92 | -2.01 | 1.425 | (2.446)", "-0.63 | -1.36 | 0.621 | (1.651)", "-0.32 | -0.70 | 0.155 | (1.179)", "0.00 | 0.00 | 0.000 | (0.929)", "0.25 | 0.54 | 0.087 | (0.660)", "0.50 | 1.09 | 0.336 | 0.317", "0.75 | 1.63 | 0.734 | 0.081", "1.00 | 2.18 | 1.271 | 0.000", "1.33 | 2.90 | 2.176 | 0.140", "1.68 | 3.67 | 3.383 | 0.596", "2.05 | 4.47 | 4.884 | 1.394", "2.45 | 5.33 | 6.744 | 2.594"]}, "host_crystal": {"primitive_cell_Å": ["-4.7596 0.0000 0.0000", "2.3798 -4.1219 0.0000", "-2.3798 1.3740 4.3321"], "supercell_matrix": [[-2, -3, -1], [0, 2, -1], [3, 0, -1]], "nearest_image_Å": 12.7, "means_over_directions_in_r²SCAN": {"optical_permittivity": 3.1, "static_permittivity": 10.1, "mean_longitudinal_optical_phonon_meV": 108}, "masses_of_one_band_and_valley_in_HSE06": {"electron": {"density_of_states": 0.38, "harmonic_mean": 0.38}, "hole": {"density_of_states": 2.1, "harmonic_mean": 0.9}}}, "notes_on_the_results": {"notes_with_values_in_HSE06_unless_they_name_another_method": ["In C_Al–Ga_Al(-1), C has left its site.", "This C_Al–Ga_Al(-2) lies 1.39 eV above the lowest that was found at that charge, and so is metastable. The level between the two charges' lowest states is at 6.39 eV from the valence band's edge.", "In C_Al–Ga_Al(-2), C has left its site.", "C_Al–Ga_Al(-2) is never the lowest charge (a negative U), by at least 0.38 eV: -1 and -4 are equal at 6.01 eV from the valence band's edge."]}, "run_times": ["HSE06 relaxation and search for lower electronic states in our DFT code, 4 runs (190 atoms): 21 to 39 s each on one H100.", "HSE06 in our DFT code: both charges' relaxations, the points of both curves, and the searches for lower electronic states (190 atoms): 141 s on one H100.", "HSE06 relaxation of the perfect supercell, and band edges in the primitive cell, in our DFT code (190 atoms): 22 s on one H200.", "HSE06 electron–phonon couplings with the band edges in our DFT code (190 atoms): 79 s on one H100.", "DD-r²SCAN in our DFT code: both charges' relaxations, the points of both curves, and the searches for lower electronic states (190 atoms): 198 s on one H100.", "DD-r²SCAN relaxation of the perfect supercell, and band edges in the primitive cell, in our DFT code (190 atoms): 14 s on one H200.", "HISS in our DFT code: both charges' relaxations, the points of both curves, and the searches for lower electronic states (190 atoms): 227 s on one H100.", "HISS relaxation of the perfect supercell, and band edges in the primitive cell, in our DFT code (190 atoms): 28 s on one H200.", "r²SCAN in our DFT code: both charges' relaxations, the points of both curves, and the searches for lower electronic states (190 atoms): 563 s on 32 vCPUs (Intel Xeon 6975P-C).", "r²SCAN relaxation of the perfect supercell, and band edges in the primitive cell, in our DFT code (190 atoms): 12 s on 32 vCPUs (AMD EPYC)."]}